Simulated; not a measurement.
{"step": "Mo((CH3)3CN)2(N(CH3)2)2* → Mo((CH3)3CN)2(CH3NCH2)(N(CH3)2)* + H*", "covered_by": "Al*, 9 in the cell, or 5.4 a nm²", "face": "Mo(321)", "about": "Part of a network of reactions for the thermal atomic layer deposition of Mo on itself. The slab was cut from the crystal at rev-vdW-DF2's lattice (a = 3.149 Å), and is 8.2 Å thick, with its lowest 45% of atoms held. It has narrow (110) terraces, between close-packed steps. In rev-vdW-DF2's tests of this slab with Cl, CO and an adatom, a finer k-mesh than the energies' moved an energy of adsorption by up to 0.02 eV (0.9%), a wider cell (where the site was the same) by 0.010 eV (0.5%), and more held layers by 0.007 eV (0.4%), where the percentages are of those energies' mean size.", "method": "Plane-wave PAW DFT in our DFT code. rev-vdW-DF2 made the structures and vibrations, from starts that learned potentials proposed, and r²SCAN+rVV10, optB88-vdW and RPBE are single points on those structures. optB88-vdW is close kin to rev-vdW-DF2, so their agreement shows little. RPBE has no dispersion, so it binds large fragments too weakly, to the slab and to each other. A star marks what is adsorbed. Energies are electronic, with no zero-point energy unless they say so. PET-MAD ran with D3 dispersion. The slab is Mo99, with its lowest 45 atoms held, in a cell of 1.67 nm² by 27.5 Å, with a dipole correction. Its k-mesh is 2×2 shifted for structures and 2×2 shifted for energies, which are extrapolated from a Gaussian smearing of 0.2 eV. Each energy had a search for lower electronic states. rev-vdW-DF2's also tested for a magnet, and the other methods have spin only where it found one. In a bond or a structure the slab's atoms are marked (s) and the layer's (l), and z is from the slab's highest atom under the layer alone. Atoms count as bonded within 1.22 times the sum of their covalent radii plus 0.1 Å, and hollows of different stacking aren't told apart. Wavenumbers are with the slab held still, so by the reduced mass the stretch of a bond to one of its atoms is too low, by up to about half where that atom is much the lighter. The layer is held still too, so the stretch of a heavy atom's bond to one of its light atoms can be several times too low. The layer serves as the surface. Its atoms stay near their places in the lowest arrangement found in which all touch the slab, and none of the slab's moves by over about 1.8 Å. Each energy is taken against that layer alone. Whatever the equation names is added to the whole layer. Whether such a layer would form, or last at a process's temperature, isn't tested here. Each reactant and product is at its lowest found, in a cell of its own with the whole layer.", "the_layer_alone_in_rev-vdW-DF2": {"copies_by_their_bonds": {"Al to 6 Mo": 9}, "contacts_of_bonding_length_between_copies": {"Al–Al": 9}}, "search": "The learned potential PET-MAD began 18 scans and 40 guesses with the bonds half made, and refined the lowest. DFT tried 2 of its lowest paths, and a lower one may exist. Moves between sites are taken to be faster than the step.", "known_errors": ["Against 15 barriers of small molecules on Ru, Rh, Ir and NiAl, derived from measurements (three are those of functionals that match molecular beams, one of them RPBE), the mean absolute error was 0.41 eV (46% of the mean size) in rev-vdW-DF2, 0.50 (55%) in r²SCAN+rVV10, 0.35 (39%) in optB88-vdW and 0.16 (18%) in RPBE. On average rev-vdW-DF2 put the 7 from the gas 0.56 eV (77%) too low, the 5 splittings on the surface 0.29 eV (31%) too low and the 3 recombinations 0.28 eV (22%) too high. In rev-vdW-DF2, 29 differences between them of over 0.2 eV (0.87 on average) were 58% off, and 86% had the right sign. So rev-vdW-DF2 missed our pass mark (0.2 eV and 25%, with differences under 50% off and 85% right in sign). RPBE met it. Trends between faces are barely tested. No measured case had a halogen, a precursor or a large ligand, or was on Mo or a silicide.", "In all 26 whole reactions that were checked against tabulated enthalpies (of metal halides, carbonyls and RuO₄), all four methods put the way from the gaseous precursor to the film too far uphill, by a mean 1.6 to 1.9 eV a molecule (47% to 57% of the mean size). Their spread doesn't show this error, and how it's shared among the steps is unknown.", "That check is of clean faces. Among spectators only two values were checked, water's binding among O on Ru and CO's barrier to burning among O on Rh (with 0.44 of a layer, against the measured 0.5), and the mean absolute error was 0.18 eV (20% of the mean size) in rev-vdW-DF2, 0.33 (37%) in r²SCAN+rVV10, 0.18 (21%) in optB88-vdW and 0.27 (30%) in RPBE. These are too few for a pass.", "A lower arrangement may exist. A fragment that is no step's reactant has seldom had such a start.", "Of 161 random states and tops on covered faces, a search twice as long from another seed found one lower by over 0.1 eV for 29 (18%), by 1.12 eV at most, and only a higher one for 25. It found one for 1 of the 2 that had none.", "In 14 random cases with no spin in the narrower cells, VASP's r²SCAN+rVV10 gave the saddles' heights over their two ends within 0.008 eV of this program's on average (1.0% of their mean size), and 0.04 eV at worst."], "outcome": "The top is a saddle that was converged on DFT's forces, with a negative curvature along its mode. DFT relaxations from its two sides gave the structures before and after it. Those could stop at 0.05 eV/Å, so either may be a shelf and no true minimum.", "top_above_the_reactants_eV": {"covered": {"rev-vdW-DF2": 0.49, "r²SCAN+rVV10": 0.51, "optB88-vdW": 0.57, "RPBE": 0.5, "range": "0.08 eV, 15% of their mean size (0.08 eV without RPBE)"}, "clean": {"rev-vdW-DF2": 0.54, "r²SCAN+rVV10": 0.57, "optB88-vdW": 0.64, "RPBE": 0.61}}, "top_above_the_free_molecule_eV": {"covered": {"rev-vdW-DF2": -2.48, "r²SCAN+rVV10": -2.91, "optB88-vdW": -2.46, "RPBE": 1.46, "range": "4.37 eV, 188% of their mean size (0.45 eV without RPBE)", "signs": "differ, but only by RPBE's"}, "clean": {"rev-vdW-DF2": -4.43, "r²SCAN+rVV10": -5.14, "optB88-vdW": -4.33, "RPBE": -0.12}}, "rise_of_the_top_from_the_clean_face_eV": {"rev-vdW-DF2": 1.95, "r²SCAN+rVV10": 2.24, "optB88-vdW": 1.87, "RPBE": 1.59, "range": "0.65 eV, 34% of their mean size (0.37 eV without RPBE)", "signs": "agree"}, "rates": {"about": "By transition-state theory, at kT/h over the highest in free energy of the top and the two sides, with no tunnelling, diffusion or count of equivalent paths. Where two fragments meet, a constant is per site, and is to be multiplied by both coverages. The adsorbate's atoms vibrate harmonically on a rigid slab, with imaginary modes and those under 50 cm⁻¹ raised to that, which understates the entropy of what is loosely bound. They leave out the layer's own vibrations and the entropy of its arrangements. The products apart have no energy here, so no rise to them is counted.", "°C": [200, 300, 400], "forward": {"rev-vdW-DF2_zero_point_change_to_the_top_eV": -0.17, "rev-vdW-DF2_prefactor_over_the_top_at_300_°C_per_s": "1.8e+13", "log10_rate_constant_per_s": {"rev-vdW-DF2": [9.7, 10.4, 10.9], "r²SCAN+rVV10": [9.6, 10.3, 10.8], "optB88-vdW": [8.9, 9.7, 10.3], "RPBE": [9.6, 10.3, 10.8], "range": [0.8, 0.7, 0.6], "range_without_RPBE": [0.8, 0.7, 0.6]}}, "from_the_gas": {"about": "Of an ideal gas that is trapped at every collision, and then either leaves or takes this step, on 15 sites a nm².", "collisions_per_site_and_s_at_10_Pa": [4500.0, 4100.0, 3700.0], "log10_chance_per_collision": {"rev-vdW-DF2": [0.0, 0.0, 0.0], "r²SCAN+rVV10": [0.0, 0.0, 0.0], "optB88-vdW": [0.0, 0.0, 0.0], "RPBE": [-26.6, -24.0, -22.1], "range": [26.6, 24.0, 22.1], "range_without_RPBE": [0.0, 0.0, 0.0]}}}, "in_rev-vdW-DF2": {"apart": {"Mo((CH3)3CN)2(N(CH3)2)2*": "Mo to 2 Al and 3 Mo; N to 1 Al (×2); N to 1 Mo (×2)"}, "along_the_path": {"before": {"eV_against_the_top_on_the_structures_mesh": -0.46, "parting_C39–H40_Å": 1.1, "bonded": "Mo to 2 Al and 3 Mo; N to 1 Al (×2); N to 1 Mo (×2); H to 1 Mo"}, "top": {"eV_against_the_top_on_the_structures_mesh": 0.0, "parting_C39–H40_Å": 1.44, "bonded": "Mo to 2 Al and 3 Mo; N to 1 Al (×2); N to 1 Mo (×2); C to 2 Mo; H to 3 Mo"}, "after": {"eV_against_the_top_on_the_structures_mesh": -0.28, "parting_C39–H40_Å": 2.06, "bonded": "Mo to 2 Al and 3 Mo; N to 1 Al (×2); N to 1 Mo (×2); C to 2 Mo; H to 3 Mo"}}, "at_the_top": {"bonds_to_the_slab_Å": {"Mo1–Mo(s)": [2.72, 3.06, 3.09], "Mo1–Al(l)": [2.92, 2.95], "N15–Al(l)": [1.95], "N29–Mo(s)": [2.07], "N34–Al(l)": [1.94], "C39–Mo(s)": [2.51, 2.53], "H40–Mo(s)": [1.89, 1.99, 2.08], "N43–Mo(s)": [2.15]}, "own_bonds_Å": {"C2–C6": 1.54, "C6–C7": 1.55, "C6–C11": 1.54, "Mo1–N15": 1.98, "C6–N15": 1.5, "C16–C20": 1.55, "C20–C21": 1.54, "C20–C25": 1.56, "Mo1–N29": 2.0, "C20–N29": 1.51, "Mo1–N34": 2.35, "C30–N34": 1.48, "N34–C35": 1.46, "Mo1–N43": 2.2, "C39–N43": 1.43, "N43–C44": 1.46}, "bader_charge_e": -2.17, "bader_charges_e": {"Mo1": 1.25, "C2": 0.03, "C6": 0.35, "C7": 0.02, "C11": 0.01, "N15": -1.38, "C16": 0.02, "C20": 0.33, "C21": 0.02, "C25": 0.01, "N29": -1.11, "C30": 0.3, "N34": -1.33, "C35": 0.29, "C39": 0.13, "N43": -1.1, "C44": 0.32}, "work_function_eV": {"the_layer_alone": 4.58, "with_it": 3.51}, "wavenumbers_cm-1": "660i 48 68 81 83 89 106 126 137 140 158 164 178 184 194 201 208 214 223 237 239 255 257 270 273 279 281 290 303 306 323 327 336 362 372 393 409 422 425 440 465 492 500 502 511 520 528 547 550 754 764 767 847 858 876 885 888 893 908 914 917 929 932 977 995 1002 1007 1025 1040 1069 1079 1115 1116 1118 1121 1144 1154 1156 1165 1167 1171 1188 1203 1317 1323 1331 1333 1339 1358 1367 1376 1377 1393 1403 1406 1408 1408 1415 1418 1420 1424 1429 1432 1433 1442 1445 1450 1452 1458 1460 1470 1476 2770 2852 2867 2884 2893 2911 2916 2919 2925 2936 2939 2949 2952 2974 2985 2987 2997 3010 3018 3020 3035 3043 3047 3049 3058 3061 3067 3083 3131", "structure_Å": "Mo1 0.00 0.00 2.10; C2 -0.54 -1.50 5.27; H3 -0.85 -1.97 6.21; H4 0.55 -1.36 5.30; H5 -1.02 -0.52 5.20; C6 -0.96 -2.39 4.08; C7 -2.50 -2.55 4.21; H8 -2.93 -3.12 3.37; H9 -2.72 -3.11 5.13; H10 -3.01 -1.58 4.28; C11 -0.39 -3.81 4.26; H12 0.70 -3.82 4.34; H13 -0.67 -4.45 3.41; H14 -0.80 -4.26 5.18; N15 -0.57 -1.77 2.77; C16 0.06 3.99 3.80; H17 0.37 4.81 3.13; H18 0.26 4.34 4.83; H19 -1.03 3.87 3.69; C20 0.89 2.71 3.55; C21 0.71 1.84 4.81; H22 1.09 0.82 4.66; H23 1.24 2.28 5.66; H24 -0.35 1.76 5.09; C25 2.36 3.22 3.47; H26 2.69 3.29 2.41; H27 3.07 2.58 4.00; H28 2.44 4.23 3.89; N29 0.50 1.93 2.33; C30 2.38 -1.99 3.50; H31 2.21 -1.79 4.57; H32 3.44 -2.31 3.38; H33 1.75 -2.82 3.17; N34 2.13 -0.79 2.68; C35 3.10 0.20 3.12; H36 2.96 0.45 4.18; H37 4.14 -0.20 3.06; H38 3.03 1.11 2.52; C39 -3.10 -0.32 2.06; H40 -2.92 -0.73 0.69; H41 -4.09 -0.09 2.49; H42 -2.79 -1.35 2.26; N43 -2.09 0.64 2.33; C44 -2.47 1.49 3.46; H45 -1.83 2.37 3.49; H46 -2.41 0.94 4.41; H47 -3.52 1.84 3.33; Mo(s) -0.13 -0.48 -0.57; Mo(s) -2.19 1.16 0.24; Mo(s) 0.23 2.51 0.36; Al(l) -0.36 -2.72 1.09; Al(l) 2.28 -1.38 0.83; Mo(s) -4.59 -0.13 0.03; Mo(s) -2.51 -1.94 -0.84"}}, "notes": ["In RPBE the reactant lies above the free molecule at this structure, so barriers and rates from that state mean little there."], "doubts": ["Some of these results are doubtful; see the notes after them."], "notes_on_the_results": {"doubts": ["In rev-vdW-DF2 3 of 7 starts of Mo((CH3)3CN)2(N(CH3)2)2* on the clean face didn't stay as they were. The lowest of those became Mo((CH3)3CN)2(N(CH3)2)* + N(CH3)2*, 1.67 eV below the given state, which may be short-lived."]}, "run_times": ["a search for a fragment's layers with the learned potential PET-MAD (135 atoms): 2,510 s on 16 vCPUs (Intel Xeon).", "anneals by molecular dynamics, and relaxations with a learned potential, and not DFT (108 atoms): 92 s on one shared H100.", "relaxations with a learned potential, and not DFT (108 atoms): 2 s on one shared H100.", "rev-vdW-DF2 relaxation of a slab in our DFT code, 2 runs (108 atoms): 187 to 347 s each on 16 vCPUs (Intel Xeon).", "rev-vdW-DF2 single point on a slab in our DFT code, with a search for lower electronic states, 4 runs (108 to 155 atoms): 54 to 1,024 s each on 16 vCPUs (AMD EPYC, Intel Xeon).", "a search for a fragment's poses with the learned potential PET-MAD (155 atoms): 5,579 s on 16 vCPUs (Intel Xeon).", "a search for a step's saddles with the learned potential PET-MAD (155 atoms): 3,701 s on 16 vCPUs (Intel Xeon).", "rev-vdW-DF2 search for a saddle and its ends in our DFT code, with the learned potential PET-MAD choosing the steps (155 atoms): 1,728 s on 16 vCPUs (AMD EPYC).", "r²SCAN+rVV10 single point on a slab in our DFT code, with a search for lower electronic states, 2 runs (108 to 155 atoms): 547 to 978 s each on 16 vCPUs (Intel Xeon).", "optB88-vdW single point on a slab in our DFT code, with a search for lower electronic states, 2 runs (108 to 155 atoms): 81 to 106 s each on 16 vCPUs (AMD EPYC).", "RPBE single point on a slab in our DFT code, with a search for lower electronic states, 2 runs (108 to 155 atoms): 60 to 80 s each on 16 vCPUs (Intel Xeon).", "rev-vdW-DF2 force constants of an adsorbate by finite differences in our DFT code, 8 runs (155 atoms): 1,250 to 3,330 s each on 16 vCPUs (AMD EPYC, Intel Xeon)."]}